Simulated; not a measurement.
{"formula": "Tl5Sn3Br12", "space_group": "P-62m", "property": "plasma frequency and Fermi velocity", "method": {"name": "r²SCAN+rVV10", "program": "The DFT code and BoltzTraP2 26.3.1", "known_error": "In our tests on 28 metals, its plasma frequencies missed the measured ones by 13% in the median and were mostly too high, most of all in the magnets Fe and FeSn, at 1.7 and 2.6 times the measured."}, "notes": ["BoltzTraP2 interpolated the bands from 504 irreducible k-points. The sums over the Fermi surface are at 300 K, without spin–orbit coupling. The plasma frequency is Drude's, unscreened. All electrons are taken to have one mean free path λ, which isn't calculated. Correlations that make electrons heavier are left out."], "caution": "The crystal's structure or ground state is in some doubt; see the notes after the results.", "structure": {"cell": {"a": 13.341, "c": 4.402}, "sites": [["Tl", "2c", "1/3", "2/3", 0], ["Tl", "3f", 0.287, 0, 0], ["Sn", "3g", 0.6728, 0, 0.5], ["Br", "3f", 0.53, 0, 0], ["Br", "3f", 0.8207, 0, 0], ["Br", "6k", 0.2007, 0.4512, 0.5]], "relaxed_in": "r²SCAN+rVV10", "starting_structure": "a calculated one from the Alexandria database"}, "values": {"plasma_frequency_eV": 0.62, "rms_fermi_velocity_1e5_m_per_s": 1.24, "resistivity_times_mean_free_path_1e-16_ohm_m2": 170, "lowest_plasma_frequency_eV": 0.43, "highest_plasma_frequency_eV": 0.89, "resistivity_times_mean_free_path_along_best_axis_1e-16_ohm_m2": 93.4, "resistivity_times_mean_free_path_along_worst_axis_1e-16_ohm_m2": 286}, "ground_state": {"method": "r²SCAN+rVV10", "program": "dft", "energy_above_hull_meV_per_atom": 47, "magnetic_order": "none"}, "notes_on_the_results": {"notes": ["The plasma frequency is 0.43 eV in the ab plane and 0.89 along c, with a root mean square of 0.62. On their own k-mesh, these sums have 0.32 states per eV and atom at the Fermi level.", "The resistivity times λ is 286 × 10⁻¹⁶ Ω m² in the ab plane and 93.4 along c, with a harmonic mean of 170.", "The remaining notes are on the crystal's structure and ground state.", "In our runs, under 1% of the halogen-rich crystals that began from a measured structure were metals without moments. So the real crystal may distort, split its valences or take moments, and have a gap, though HSE06 seldom opened one in such a metal's own structure."]}, "run_times": {"this_property": ["r²SCAN+rVV10 single point with band energies, 9 runs (20 atoms, 81 k-points): from 12 s (bands at 24 k-points) to 2.9 min (bands at 504 k-points) on 16 vCPUs, summing to 15 min.", "BoltzTraP2, band interpolation and Boltzmann transport, 5 runs (20 atoms, 3 bands): from 2 s (24 irreducible k-points) to 4 s (504 irreducible k-points) on 4 vCPUs (AMD EPYC), summing to 14 s.", "Together these used 4.0 vCPU-hours."]}}